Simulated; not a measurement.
{"property": "migration barrier of a dopant or an impurity", "host": "ZrO2", "host_structure": "monoclinic", "guest": "As", "defect": "interstitial As", "charge": -1, "unpaired_electrons": 0, "choice_of_charge": "A rough first look in r²SCAN tried the charges +5, +3, +1 and −1. This one was taken as the lowest of those over part of the gap. It needn't be the stable one at a given Fermi level.", "definition": "The highest point of the lowest path that was found on which the guest can travel without end in at least one direction, counted from the defect's lowest form (a form is a relaxed local minimum), at a fixed charge and spin. As for diffusion in equilibrium, the path needn't pass through that form, though a guest that starts there has to get out of it first. The guest may take a host atom's site while that atom stays beside it (within 3.3 Å for the lowest form, unless the path has a lower one, and about 4.7 Å on the way, or 0.3 Å more in the larger cell). It leaves out the energy to form the defect, and any trapping at others.", "method": "Plane-wave PAW DFT in our DFT code, on the host's r²SCAN lattice, with the supercell fixed and all atoms free. Forms were relaxed from many starts and joined by climbing-image elastic bands, in r²SCAN at 420 eV, in 96 sites with one mean-value k-point. The search then went on from its low forms and hops in 240 sites with the Γ point. In all it took 261 relaxations and 192 bands in r²SCAN. r²SCAN's barrier is from single points on the deciding structures, at 520 eV with one mean-value k-point. HSE06's adds to each of those the change from r²SCAN to HSE06 in the 96-site cell, where both relaxed the forms and the bands. HSE06 had no search of its own. The barrier has no spin polarisation. Single points at 420 eV, with the searches' k-points, then tested the lowest form and the highest saddle against r²SCAN's triplet and, if that lay under 2.5 eV above, against a start with opposite spins. Warnings about magnetism can come from those. A charged cell has a uniform background, and no correction, which would nearly cancel in a barrier. There is no zero-point, thermal, spin–orbit or added dispersion term.", "known_errors": "Against measured barriers of interstitials, r²SCAN missed 13 in covalent semiconductors, mostly silicon, by 0.11 eV on average (at worst 0.75 too low); 5 of H, Li and He in TiO₂, SnO₂ and In₂O₃ by 0.42 eV on average (at worst 1.15 too low); and 10 loosely measured ones, most in nitrides, by 0.43 eV on average (at worst 1.15 too low). HSE06 did about as well. None was of a halogen or in HfO₂, ZrO₂ or Al₂O₃, and a measured barrier can include trapping or be along a harder direction. The search can miss a lower form or path. A second one, with other random starts and twice the effort, moved 3 of 97 barriers by over 0.1 eV. VASP, on the same structures, came within 0.02 eV of 18 r²SCAN barriers of closed-shell defects in hosts with a gap, on average, and 0.11 at worst.", "migration_barrier_eV": {"r2SCAN": 1.74, "HSE06": 1.57}, "r2SCAN_barrier_is_for_travel": "within the (1 0 0) plane", "directions": {"about": "These are r²SCAN's as relaxed, and those by extent count from form A. Directions and planes are in the conventional cell, and stand for their equivalents, which together may span more dimensions than one path does. All but the lowest had a lighter search, and so are upper bounds.", "r2SCAN_barriers_by_extent_of_travel_eV": {"within the (1 0 0) plane": 1.75, "in all three dimensions": 2.63}}, "path": {"about": "Structures and energies here are r²SCAN's as relaxed, before the final single points, and energies count from form A. A letter stands for all of a form's copies by symmetry, and a hop may be taken either way. Up to five of the lowest forms are listed, with those on the path. Other atoms than those named may lie well off their sites.", "forms": {"A": {"r2SCAN_energy_eV": 0.0, "is": "As between the sites. Nearest to the guest are 1 O at 1.90 Å."}, "B": {"r2SCAN_energy_eV": 0.24, "is": "As between the sites. Nearest to the guest are 1 O at 1.99 Å and 1 O at 2.29 Å."}, "C": {"r2SCAN_energy_eV": 0.25, "is": "As between the sites. Nearest to the guest are 2 O at 2.08 to 2.12 Å and 2 Zr at 2.47 to 2.49 Å."}, "D": {"r2SCAN_energy_eV": 1.03, "is": "As 0.5 Å from a site of O, with a displaced O atom 1.9 Å from it. Nearest to the guest are 1 O at 1.85 Å."}, "E": {"r2SCAN_energy_eV": 1.16, "is": "As between the sites. Nearest to the guest are 2 O at 1.98 to 2.16 Å."}, "F": {"r2SCAN_energy_eV": 1.25, "is": "As between the sites, with a displaced O atom 1.9 Å from it. Nearest to the guest are 1 O at 1.94 Å, 1 O at 2.33 Å and 1 Zr at 2.43 Å."}}, "hops": [{"hop": 1, "between": ["F", "A"], "largest_moves": "As by 2.8 Å and O by 1.1 Å", "r2SCAN_energies_along_it_eV": [1.25, 1.46, 1.75, 1.64, 1.54, 1.04, 0.25, 0.0], "is_the_highest": true}, {"hop": 2, "between": ["A", "F"], "largest_moves": "As by 1.4 Å and O by 1.3 Å", "r2SCAN_energies_along_it_eV": [0.0, 0.16, 0.55, 1.06, 1.25, 1.25]}], "a_sequence_of_hops_that_repeats": [1, 2], "at_the_highest_saddle": "Nearest to the guest are 1 O at 1.88 Å."}, "r2SCAN_as_relaxed_by_sites_in_the_supercell_eV": {"96": 1.8, "240": 1.75, "96, for the larger cell's form and saddle": 1.8}, "structures": {"about": "The cells are the host's r²SCAN ones. The atoms are those within 4.5 Å of the guest, in Å from it, as r²SCAN relaxed them. The saddle needn't lie beside the lowest form.", "space_group": "P2_1/c (14)", "conventional_cell_ang": [[5.154, 0.0, 0.0], [0.0, 5.226, 0.0], [-0.872, 0.0, 5.259]], "supercell_ang": [[-3.41, 10.451, -10.518], [3.41, 10.451, 10.518], [14.59, 0.0, 5.259]], "lowest_form": ["As 0.00 0.00 0.00", "O 0.77 1.41 -1.02", "O -1.76 -1.38 1.09", "Zr 2.41 -0.26 -0.58", "O 1.26 -2.21 0.05", "Zr -0.77 2.50 -0.02", "O -1.46 -1.62 -1.61", "Zr -0.23 0.16 -2.70", "Zr -1.09 0.21 2.50", "O -0.07 1.96 2.02", "O -1.85 1.32 -1.78", "O -2.42 1.29 0.93", "Zr -2.85 -0.26 -0.56", "O 0.62 -0.96 2.79", "O 1.54 -0.87 -2.45", "Zr -0.65 -3.01 -0.16", "O 2.91 1.25 0.88", "Zr 1.79 -2.50 2.05", "O 0.96 3.62 0.32", "O 3.40 -1.31 1.09", "Zr 1.78 2.83 2.13", "O 0.04 -3.56 1.83", "O 0.97 1.62 -3.56", "O 3.41 1.27 -1.78", "O -1.39 3.87 -1.51", "O 3.88 -1.46 -1.56", "O -0.90 -1.31 -4.16", "O 2.45 1.29 3.50", "O -4.09 -1.80 0.16"], "highest_saddle": ["As 0.00 0.00 0.00", "O 1.62 0.94 -0.22", "Zr -0.12 1.95 -1.35", "Zr -0.62 -1.61 1.77", "O -1.41 -2.15 -0.31", "O -2.02 0.64 -1.48", "Zr 2.29 -0.96 -0.81", "O -2.38 -0.44 1.31", "O 1.12 0.10 -2.59", "Zr 1.70 1.25 1.89", "O 0.95 -2.65 0.62", "O 0.12 0.01 2.97", "O 2.84 -0.47 1.30", "O 1.00 2.99 0.56", "Zr -3.05 -0.97 -0.71", "O 1.47 -2.47 -2.11", "O -1.33 3.28 -0.47", "O -1.74 2.28 2.19", "Zr -0.11 -3.55 -1.09", "O 3.57 0.36 -1.68", "O 1.53 2.88 -2.26", "Zr 0.35 -1.40 -3.79", "O -0.88 2.34 -3.22", "Zr -3.45 1.20 1.90", "O 0.57 -2.55 3.25", "Zr -0.58 3.85 1.50", "O 0.58 2.75 3.14", "O -1.77 -3.13 2.26", "O -0.88 -2.87 -3.01", "O -1.39 -0.31 -4.08", "Zr -2.63 1.18 -3.38", "O 3.91 -2.14 -0.39"]}, "warnings_in_any_run_including_those_set_aside": {"cutoff_below_recommended": "The cutoff of 420 eV is below the recommended 500 eV.", "changed_orbitals": "An atom's p, d or f electrons moved to other orbitals or atoms between two SCF runs.", "neb_end_point": "The first end point is at least 0.487 eV higher than another geometry on the same side of the energy maximum, so the barrier from this end point is underestimated.", "barrier_in_doubt": "The path is highest at an end point, so it has no barrier, to the accuracy of force_tolerance.", "lost_moment": "An atom or the cell lost its initial magnetic moment."}, "run_times": ["a first look at one charge, with several r²SCAN relaxations side by side, in our DFT code (97 atoms): 289 s on 16 vCPUs (AMD EPYC).", "a stretch of the search, which is many r²SCAN relaxations and elastic bands, in our DFT code, 7 runs (97 to 241 atoms): 887 to 6,833 s each on 16 vCPUs (AMD EPYC).", "r²SCAN single point, in our DFT code, 2 runs (97 atoms): 21 to 26 s each on 16 vCPUs (AMD EPYC).", "r²SCAN single point, at the higher cutoff and on the finer mesh, in our DFT code, 4 runs (241 atoms): 73 to 121 s each on 16 vCPUs (AMD EPYC).", "relaxations in r²SCAN and then in HSE06, in our DFT code (97 atoms): 116 s on 16 vCPUs (AMD EPYC).", "elastic bands in r²SCAN and then in HSE06, with their ends' relaxations, in our DFT code, 3 runs (97 atoms): 504 to 695 s each on 16 vCPUs (AMD EPYC).", "HSE06 single point, in our DFT code (97 atoms): 98 s on 16 vCPUs (AMD EPYC).", "r²SCAN single points that test a closed shell against spin-polarised states, in our DFT code (241 atoms): 292 s on 16 vCPUs (AMD EPYC).", "r²SCAN and HSE06 single points that test a closed shell against spin-polarised states, in our DFT code, 2 runs (97 atoms): 486 to 571 s each on 16 vCPUs (AMD EPYC)."]}